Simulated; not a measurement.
{"formula": "Rb4CoH6", "space_group": "Im-3m", "property": "orbital make-up of the electronic states", "method": {"name": "r²SCAN, with Löwdin's projections of the states", "program": "our DFT code", "known_error": "In our tests on 61 crystals, our DFT code and VASP agreed within 0.05 eV on a centre and 1 point on a share nine times in ten, but another choice of orbitals often changes a share by 10 to 60% of itself, and typically moves a centre by 0.1 eV, or by 0.3 for an early metal's d and 0.7 for a metal's p."}, "notes": ["Our DFT code projects the states on free atoms' orbitals, made orthogonal by Löwdin's method, and our own script averages over energy, so counts and shares are approximate.", "A shell's centre is the mean energy of the middle 80% of its filled states, over all its element's atoms, and its marks are the means around their 10% and 90% points. Its count includes its share of the bonds, so a formally empty shell has one too.", "Energies are from the Fermi level, and states are counted down to −12 eV, or −17 for Rb 4p. A shell may have gaps between its marks, so its centre is a mean and needn't be a level. Weight in a distant band can pull a mark far out, and the centre too.", "Densities of states are of both spins, and are converged to about 5%, except beside narrow peaks and in dips. Those at the Fermi level are averaged over about 0.1 eV, so beside a steep edge they take in its tail.", "The empty d shell of Rb isn't projected on, though those of Ca, Sr and Ba are. So the other atoms' figures take in part of that weight, and can read up to about a fifth higher than they would beside one of those three.", "These states are calculated without spin–orbit coupling, which would split Rb 4p.", "The remaining notes are on the crystal's structure and ground state.", "r²SCAN puts the magnetic metals Cr, Fe and Co too low in energy beside many of their compounds, so this crystal's energy above the hull may be too high."], "caution": "Some of these results are doubtful; see the notes after them.", "structure": {"cell": {"a": 8.095}, "sites": [["Rb", "8c", 0.25, 0.25, 0.25], ["Co", "2a", 0, 0, 0], ["H", "12e", 0.194, 0, 0]], "relaxed_in": "r²SCAN", "starting_structure": "a calculated one, made by putting other elements into a structure from the Materials Project or the Crystallography Open Database and relaxing it with the learned potential PET-OMat"}, "values": {"filled_shells": {"Rb 4p": {"electrons_per_atom": 6.0, "centre_eV": -13.3, "lower_mark_eV": -13.5, "upper_mark_eV": -13.0}, "Co 3d": {"electrons_per_atom": 7.9, "centre_eV": -2.1, "lower_mark_eV": -4.2, "upper_mark_eV": -1.5}, "H 1s": {"electrons_per_atom": 1.4, "centre_eV": -3.9, "lower_mark_eV": -6.2, "upper_mark_eV": -3.3}}, "states_at_the_fermi_level_per_eV_per_atom": 0.17, "mean_states_per_eV_per_atom_in_ranges_from_the_fermi_level": {"−1.5 to 0 eV": 0.061, "−0.3 to 0 eV": 0.14, "0 to 0.3 eV": 0.21, "0 to 1.5 eV": 0.32}, "shares_at_the_fermi_level_percent": {"H 1s": 10, "Co 3d": 3, "the rest": 87}, "states_at_the_fermi_level_per_eV_per_atom_of_its_element": {"Co 3d": 0.059, "H 1s": 0.031}}, "ground_state": {"method": "r²SCAN", "program": "our DFT code", "energy_above_hull_meV_per_atom": 70, "magnetic_order": "none"}, "notes_on_the_results": {"notes": ["Within 1.5 eV of the Fermi level the density of states, per eV and atom and averaged over about 0.1 eV, is highest (1.77) at the lower end of that range. Unaveraged, it is under 0.002, as in a gap or a very light band, from about −1.48 to −1.13 eV.", "The rest of the states lies in shells that aren't named, such as most elements' outer s, or in no orbital, as between the atoms. At the Fermi level it is so large that the named shells are a poor description. Most metals' empty p shells aren't projected on, so their neighbours' counts and shares take in part of that weight.", "The remaining notes are on the crystal's structure and ground state.", "The ground state's Fermi level lies about 1.1 eV above a gap of about 0.3 eV, with 1 electron between them for every 11 atoms."]}, "run_times": {"this_property": ["Our DFT code, r²SCAN single point with density of states (11 atoms, 6×6×6 k-mesh, 12×12×12 k-mesh for the density of states): 16 s on 16 vCPUs (Intel Xeon)."]}}